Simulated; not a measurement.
{"formula": "Sr4Te3S", "space_group": "P2/c", "property": "electric field gradients and quadrupole couplings", "method": {"name": "r²SCAN+rVV10", "program": "dft", "known_error": "In our tests on 74 crystals, 83 quadrupole couplings of various elements lay typically 10% from the measured ones, and within 25% four times in five, though small ones can be far off."}, "notes": ["The gradients are for atoms at rest. Vzz is the tensor's principal value of largest size. A coupling is the size of eQVzz/h, for the isotope's tabulated quadrupole moment Q (Stone, IAEA, INDC(NDS)-0833, 2021). A site's number counts its element's sites in the structure's order.", "Spin–orbit coupling is left out, which can move the gradients at and beside Te. In our tests it moved some heavy elements' by next to nothing, and Bi's in Bi₂Se₃ by over half.", "The remaining notes are on the crystal's structure and ground state.", "The gap in r²SCAN+rVV10 is typically 20 to 30% too narrow, by our tests.", "With spin–orbit coupling a gap in r²SCAN+rVV10 is usually too narrow, so it needn't be nearer the real one than the gap without."], "caution": "Some of these results are doubtful; see the notes after them.", "values": {"sites": {"Sr1": {"Vzz_1e21_V_per_m2": 1.72, "asymmetry": 0.43, "isotope": "87Sr", "quadrupole_coupling_size_MHz": 12.7, "highest_NQR_line_MHz": 2.08}, "Sr2": {"Vzz_1e21_V_per_m2": -1.48, "asymmetry": 0.49, "isotope": "87Sr", "quadrupole_coupling_size_MHz": 10.9, "highest_NQR_line_MHz": 1.79}, "Te1": {"Vzz_1e21_V_per_m2": -4.15, "asymmetry": 0.26}, "Te2": {"Vzz_1e21_V_per_m2": 4.46, "asymmetry": 0.81}, "Te3": {"Vzz_1e21_V_per_m2": -3.68, "asymmetry": 0.36}, "S": {"Vzz_1e21_V_per_m2": -0.6, "asymmetry": 0.61, "Vzz_axis": "at 42° to its shortest bond (to Sr)", "isotope": "33S", "quadrupole_coupling_size_MHz": 1.0, "highest_NQR_line_MHz": 0.533}}}, "structure": {"cell": {"a": 7.985, "b": 9.22, "c": 7.958, "beta": 109.52}, "sites": [["Sr", "4g", 0.2563, 0.1359, 0.0113], ["Sr", "4g", 0.2687, 0.3846, 0.4962], ["Te", "2e", 0, 0.1262, 0.25], ["Te", "2e", 0, 0.6234, 0.25], ["Te", "2f", 0.5, 0.8734, 0.25], ["S", "2f", 0.5, 0.3792, 0.25]], "relaxed_in": "r²SCAN+rVV10", "starting_structure": "a calculated one from the Alexandria database"}, "ground_state": {"method": "r²SCAN+rVV10", "program": "dft", "energy_above_hull_meV_per_atom": 38, "magnetic_order": "none"}, "notes_on_the_results": {"notes": ["By Löwdin's projections, S's p orbital along the axis of Vzz holds 1.63 electrons, and the two across it 1.62 each on average. These counts move charge from anions to cations, so they compare only between sites with like neighbours, and to about 0.03 electron. In our tests an imbalance of under 0.2 electron followed the gradient poorly.", "Where the asymmetry is near 1, Vzz's sign and axis say little."]}, "run_times": {"this_property": ["r²SCAN+rVV10 single point with electric field gradients (16 atoms, 72 k-points): 15 s on 16 vCPUs (AMD EPYC).", "r²SCAN+rVV10 single point (16 atoms, 72 k-points): 19 s on 16 vCPUs (AMD EPYC).", "Together these used 9.1 vCPU-minutes."]}}